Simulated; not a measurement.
{"formula": "Ag2TiGeO5", "space_group": "Cmc2_1", "property": "refractive index and optical absorption", "method": {"name": "r²SCAN by independent particles, moved to HSE06's gap, without excitons, local fields, phonons or spin–orbit coupling", "program": "dft", "known_error": "In our tests on 54 crystals with direct gaps over 1.2 eV, it missed the refractive index measured below the gap by 3% on average, while Abbe numbers were about a quarter too high, and absorption near the edge was often only half the measured."}, "notes": ["The onsets share the error of HSE06's gap. In our tests on 25 oxides of early transition metals to which it gave 2 to 4 eV, HSE06 missed the measured gap, mostly an edge of absorption, by 0.4 eV on average, and was usually too wide.", "The remaining notes are on the crystal's structure and ground state.", "r²SCAN puts Cu's and Ag's filled d levels too high, so such a compound's gap is typically 0.8 to 1.5 eV too narrow, and can close."], "values": {"refractive_index_at_long_wavelengths": 2.18, "electronic_permittivity": 4.74, "refractive_index_at_589_nm": 2.27, "refractive_index_at_589_nm_by_polarisation": {"along a": 2.29, "along b": 2.27, "along c": 2.25}, "birefringence_at_long_wavelengths": 0.041, "birefringence_at_589_nm": 0.044, "abbe_number": null, "onset_of_direct_absorption_at_1_per_μm_eV": 2.9, "onset_above_band_gap_eV": 0.43, "onset_of_direct_absorption_at_10_per_μm_eV": 3.93, "direct_absorption_at_589_nm_per_μm": 0, "efficiency_of_an_ideal_solar_cell_0.5_μm_thick_by_direct_absorption_percent": 8.3}, "structure": {"cell": {"a": 3.026, "b": 11.928, "c": 12.451}, "sites": [["Ag", "4a", 0, 0.1108, 0], ["Ag", "4a", 0, 0.174, 0.431], ["Ti", "4a", 0, 0.2313, 0.6923], ["Ge", "4a", 0, 0.4795, 0.2738], ["O", "4a", 0, 0.0478, 0.6963], ["O", "4a", 0, 0.2707, 0.094], ["O", "4a", 0, 0.3169, 0.2937], ["O", "4a", 0, 0.3722, 0.7326], ["O", "4a", 0, 0.4895, 0.9117]], "relaxed_in": "r²SCAN", "starting_structure": "a calculated one from the Alexandria database"}, "ground_state": {"method": "r²SCAN", "program": "dft", "energy_above_hull_meV_per_atom": 78, "magnetic_order": "none"}, "notes_on_the_results": {"notes": ["Every transition is moved up by 1.08 eV, which makes the least direct gap 2.47 eV, as in HSE06. That is also its band gap.", "The transition across r²SCAN's least direct gap, at Γ, is weak: its Kane energy 2|p|²/m is 0.26 eV, as a mean over polarisations (0.78 along a, 0.00 along b and 0.00 along c). That is summed over the 2 transitions within about 0.03 eV of the lowest. The first transition at that point whose mean Kane energy is 1 eV or more lies 2.30 eV higher.", "Direct absorption that is under 1 per μm, but can still matter in a thick piece, begins at the least direct gap of 2.47 eV.", "Some polarisation reaches 1 per μm at 2.50 eV, and at 3.32 eV all of them do, a spread of 0.82 eV. By axis, it is first reached at 2.50 eV along a, 3.32 eV along b and 2.93 eV along c.", "Up to 9 eV, the mean ε₂, smoothed by 0.1 eV, has a peak of 4.9 at 8.1 eV.", "The mean index rises by 0.0963 from 656 to 486 nm, for an Abbe number of 13.2, which doesn't count, since the crystal absorbs at or near those wavelengths.", "Sunlight (AM1.5G) offers 6.6 mA/cm² above the band gap of 2.47 eV, of which a film 500 nm thick on a mirror, with no reflection at its front, absorbs 4.2. With only the radiative loss of a perfect absorber with that gap, a film's efficiency would be 8.3%."]}, "run_times": {"this_property": ["HSE06 single point with band energies (18 atoms, 96 k-points, bands at 1 k-point): 51 s on 16 vCPUs (AMD EPYC).", "r²SCAN single point with independent-particle optics (18 atoms, 80 k-points, 40-point k-mesh for the optics, 155 bands, k·p interpolation between the k-points): 2.3 min on 4 vCPUs (Intel Xeon).", "r²SCAN single point with independent-particle optics (18 atoms, 80 k-points, 1 k-point for the optics, 33 empty bands): 43 s on 4 vCPUs (AMD EPYC).", "Together these used 26 vCPU-minutes."]}}